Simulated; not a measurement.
{"formula": "Ca2Au2ZnIn3", "space_group": "Cm", "property": "optical response and colour of a metal", "method": {"name": "r²SCAN", "program": "dft", "known_error": "In our tests on 21 metals, its reflectance near 633 nm missed the measured one by 4 percentage points in the median, but by 19 to 28 in copper, TiN and AuAl₂, and in an earlier test by 38 in VN."}, "notes": ["The spectrum is that of independent particles, without local fields or spin–orbit coupling. The free electrons' damping isn't calculated, but taken as 0.1 eV. The transitions between bands are smeared by 0.1 eV, and their lifetimes, which would smooth peaks and dips, are left out.", "A reflectance is a flat surface's at normal incidence, and the colour is that of its mirror reflection in daylight. They and ε are means over polarisations. The film is free-standing and has that mean ε, and the sunlight is AM1.5G. The sphere is far smaller than the wavelength, and a value for a range is a mean over photon energy. The dip is the lowest clear local minimum from 390 to 750 nm, and its place is only rough.", "r²SCAN puts the filled d bands of Au too high, so any transitions from them begin too low, in a true metal by some tenths of an eV.", "The lowest plasmon is taken as the first energy at which ε₁ rises through zero with an ε₂ under 2, or under 5 if that zero is sharp. The strongest peak of energy loss can lie far higher. Over 8 eV ε₁ often grazes zero, so the plasmon can be many eV wide, and another zero could have counted. Its energy hasn't been tested against measurement."], "values": {"unscreened_plasma_energy_of_free_electrons_eV": 4.65, "least_unscreened_plasma_energy_over_polarisations_eV": 4.25, "polarisation_of_plasmon_and_onset": "in the direction in which the crystal conducts best", "lowest_plasmon_eV": 11.56, "interband_onset_eV": null, "reflectance_percent": {"450 nm": 61, "550 nm": 56, "633 nm": 56, "650 nm": 56}, "permittivity_at_633_nm": {"ε1": -2.9, "ε2": 20}, "dip_in_reflectance": {"wavelength_nm": 570, "reflectance_percent": 55}, "interband_ε2": {"0.5 eV": 39, "0.75 eV": 38, "1 eV": 32, "1.25 eV": 27, "1.5 eV": 24, "2 eV": 20, "3 eV": 14, "5 eV": 4.1}, "plasmonic_quality_−ε1/ε2_at_633_nm": 0.15, "colour_CIELAB": {"L*": 80, "a*": 0, "b*": -4, "C*": 4}, "sunlight_absorbed_by_an_opaque_piece_percent": 38, "daylight_through_a_10_nm_film_percent": 21, "width_of_hyperbolic_range_eV": 0.0, "absorption_of_a_small_sphere_in_water_um2_per_um3": {"400 to 700 nm": 14, "700 to 1350 nm": 5.5}, "mean_interband_ε2_from_800_to_2500_nm": 32}, "structure": {"cell": {"a": 10.551, "b": 4.538, "c": 7.542, "beta": 91.16}, "sites": [["Ca", "2a", 0, 0, 0], ["Ca", "2a", 0.1543, 0, 0.5293], ["Au", "2a", 0.2845, 0, 0.9895], ["Au", "2a", 0.8597, 0, 0.5186], ["Zn", "2a", 0.7148, 0, 0.8155], ["In", "2a", 0.4366, 0, 0.3068], ["In", "2a", 0.4525, 0, 0.7054], ["In", "2a", 0.7128, 0, 0.2]], "relaxed_in": "r²SCAN", "starting_structure": "a calculated one from the Open Quantum Materials Database"}, "ground_state": {"method": "r²SCAN", "program": "dft", "energy_above_hull_meV_per_atom": 17, "magnetic_order": "none"}, "notes_on_the_results": {"notes": ["The free electrons' plasma energy is 4.65 eV (5.0 along b, 4.7 at 27° from c and 4.2 at 26° from a). The plasmon is given for light polarised in the direction in which the crystal conducts best. That polarisation's ε₁ first rises through zero at 1.72 eV, but with an ε₂ of 14 that is too damped to count as a plasmon. The lowest zero that is sharp, or has little loss, is the plasmon at 11.56 eV.", "For light polarised in the direction in which the crystal conducts best, the ε₂ of the transitions between bands is already over 1 at 0.3 eV, the lowest energy that is looked at, so no onset is given. A clear window, in which it stays under 1 just above the plasmon, is looked for only where the plasmon lies under 5 eV.", "At 633 nm, by axis, ε is −8.4 + 27i at 22° from a, −4.5 + 19i at 23° from c and 4.1 + 15i along b. Depending on the polarisation, the reflectance runs from 45 to 65%, a contrast of 19 points by the unrounded values.", "The absorption of a small sphere of it in water has no strong, clear peak between 0.5 and 5 eV, but rises to 120 μm² per μm³ by 5 eV. The sphere's plasmon needs ε₁ near −3.5 and a small ε₂.", "From 0.79 eV to 1.62 eV, ε₁ is negative for one polarisation and positive for another, and that is the widest of several such stretches. But to count as hyperbolic it has to be larger in size than ε₂ in both, and no such range is 0.05 eV wide. Within that stretch it comes nearest at 1.04 eV, where ε is −18 + 35i at 19° from c and 8.1 + 34i at 17° from a."]}, "run_times": {"this_property": ["r²SCAN single point with independent-particle optics (8 atoms, 320 k-points, 80-point k-mesh for the optics, 118 bands, k·p interpolation between the k-points): 2.5 min on 4 vCPUs (AMD EPYC)."]}}